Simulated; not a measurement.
{"formula": "YAl3N4", "space_group": "Cm", "property": "point defect", "of": {"defect": "interstitial Al"}, "method": {"name": "r²SCAN supercell at one k-point, searched from several starting structures in PBEsol, corrected for its size, and set against HSE06's band edges", "program": "VASP 6.6.1, with our DFT code for the band edges and the permittivity, and pydefect 0.10.1 for the correction", "known_error": "This sort of defect wasn't checked systematically, but donors' levels deeper than 0.1 eV were 0.4 eV from measured ones on average, and anion vacancies' 0.6 eV; formation energies were 0.5 eV off for Schottky and Frenkel pairs, nearly all in halides, and a like calculation of neutral oxygen vacancies was 0.8 eV off."}, "notes": ["Charges from +3 to −3 were calculated, in a supercell of 72 atoms whose images lie 9.8 Å apart. There, at one mean-value k-point, away from Γ, VASP relaxed 70 defect structures with PBEsol, and then, with r²SCAN, the best at each charge that the defect held. A relaxation stops, often at its first step in the second functional, once it is predicted to gain under 4 meV more in the first or 8 meV in the second, and that gain is counted. One that runs out of steps may have up to 50 meV left. The size correction (after Kumagai and Oba) uses a static permittivity of 9.6 to 11.5 by axis.", "Each charge's spin was chosen in PBEsol, at a k-point that splits degenerate levels, so a higher one may be the true one. Only its likeliest places were calculated, so a lower one may have been missed. Only the nearest neighbours are listed, so longer bonds may be left out.", "The remaining notes are on the crystal's structure and ground state.", "The gap in r²SCAN is typically 20 to 30% too narrow, by our tests."], "caution": "Some of these results are doubtful; see the notes after them.", "structure": {"cell": {"a": 11.845, "b": 3.27, "c": 5.734, "beta": 118.32}, "sites": [["Y", "2a", 0, 0, 0], ["Al", "2a", 0.236, 0, 0.8851], ["Al", "2a", 0.4981, 0, 0.4855], ["Al", "2a", 0.7509, 0, 0.4139], ["N", "2a", 0.0531, 0, 0.6809], ["N", "2a", 0.3038, 0, 0.2897], ["N", "2a", 0.5733, 0, 0.2668], ["N", "2a", 0.7878, 0, 0.784]], "relaxed_in": "r²SCAN", "starting_structure": "an ordered model of a disordered alloy, made by putting other elements into a structure from the Materials Project or the Crystallography Open Database and relaxing it with the learned potential PET-OMat"}, "values": {"stable_charges": null, "transition_levels": null, "formation_energy_with_fermi_level_at_valence_band_top_eV": null, "formation_energy_with_fermi_level_in_mid_gap_eV": null}, "ground_state": {"method": "r²SCAN", "program": "our DFT code", "energy_above_hull_meV_per_atom": 276, "magnetic_order": "none"}, "notes_on_the_results": {"notes": ["The band edges are HSE06's, by our DFT code, 3.7 eV apart. Aligned by the mean electrostatic potential, HSE06's valence-band top lies 0.68 eV below r²SCAN's, and its conduction-band bottom 0.03 eV above r²SCAN's, whose gap is 3.00 eV with the supercell's settings. Unless it is said below, a deep level stays put while those edges move, so its depth changes by that edge's shift.", "The defect's levels aren't settled, since at a charge of +2, −1 and −3 the whole cell rearranged. Started from the same rearrangement, the perfect supercell gains nothing that matters in PBEsol, so the rearrangement is the defect's own, and reaches too far for this cell.", "The study goes on without counting those runs of the defect, so none of the numbers below is settled. As the Fermi level rises through the gap, the defect's charge goes from +3 to +1, then −1. (+3/+1) lies 2.92 eV above the valence-band top and 0.78 eV below the conduction-band bottom. It takes more than one electron at once (negative U), and there the charge +2 lies 0.42 eV higher. (+1/−1) lies 3.19 eV above the valence-band top and 0.52 eV below the conduction-band bottom. It takes more than one electron at once (negative U), and there the charge 0 lies 0.24 eV higher.", "At a charge of +3, it has 5 N at 1.90 to 2.05 Å, and 4 Al atoms have moved 0.8 to 1.0 Å off their sites. At a charge of +1, it has 3 N at 1.94 to 2.28 Å, and 2 Al atoms have moved 1.0 to 1.1 Å away from it. At a charge of −1, it has 1 N at 1.81 Å, and 2 Al atoms have moved 1.1 to 1.2 Å off their sites.", "Formation energy, not settled: 0.52 eV with the Fermi level in mid-gap (−5.04 eV at the valence-band top and 3.47 eV at the conduction-band bottom), under the conditions of growth that favour the defect most, with a chemical potential, counted from the element at 0 K, of −0.36 eV for Al, in equilibrium with solid AlN from the Materials Project and solid YAl₂ from the Materials Project. Under the conditions that favour it least, it costs 1.87 eV more. Where the energy is below zero, the defect would form until it had moved the Fermi level. These energies put the crystal 276 meV per atom above its competing phases of other formulas, so it is taken as level with them, which narrows the chemical potentials' range or fixes them.", "At a charge of +1 the defect can capture a hole from the valence-band top, which frees 2.50 eV. Its luminescence isn't settled, since its levels aren't, so these numbers are only for information. The atoms then move, by 2.6 amu^½ Å in mass-weighted distance, and give 0.90 eV to phonons, so the emission peaks at 1.60 eV. Of that relaxation, 0.18 eV is the correction for the cell's size, mostly for the ions' polarisation beyond it. The motion and its forces are only those within the cell. By the forces that set off that motion, the phonons' mean energy is 60 meV, and so the Huang–Rhys factor is 15. That makes the band 0.55 eV wide at half its height in the cold, and 0.60 eV at 300 K. The two states' parabolas cross 0.71 eV up, which is the classical barrier to capture without light. Any error in HSE06's gap passes into these energies. This capture is at the level (+2/+1), 2.50 eV above the valence-band top and 1.21 eV below the conduction-band bottom. That isn't among the levels above, since the state at a charge of +2 misses being stable by 0.42 eV where it comes nearest. In that state, with one unpaired electron and 48% of the atoms' spin on one Al and one Y, it has 3 N at 1.90 to 2.09 Å, and 2 Al atoms have moved 1.0 Å away from it.", "At a charge of +2, −1 and −3 at least one starting structure didn't settle, or rearranged the whole cell, and is left out. Not every starting structure settled in the search for a distortion that traps an electron at a charge of +3, so a lower state at a charge of +2 may have been missed.", "These further numbers aren't settled. States at a charge of +2, −1 and −3 aren't counted, since the whole cell rearranged. If they are counted, then by r²SCAN's own states, at +3, +2, +1, 0, −1, −2 and −3, (+3/+2) lies 0.86 eV below the conduction-band bottom, (+2/+1) lies 0.71 eV below the conduction-band bottom, (+1/−1) lies 0.67 eV below the conduction-band bottom and (−1/−3) lies 0.24 eV below the conduction-band bottom."]}, "run_times": {"this_property": ["Our DFT code, r²SCAN single point (8 atoms, 96 k-points): 4 s on 4 vCPUs (AMD EPYC).", "Our DFT code, HSE06 single point with band energies (8 atoms, 108 k-points, bands at 3 k-points): 39 s on 16 vCPUs (AMD EPYC).", "Our DFT code, r²SCAN single point with band energies (8 atoms, 225 k-points, bands at 4 k-points): 8 s on 4 vCPUs (AMD EPYC).", "Our DFT code, r²SCAN DFPT Γ-point phonons, permittivity and Born charges with their ground state (8 atoms, 96 k-points, further k-points of its own for the field's response): 10 s on 16 vCPUs (AMD EPYC).", "pydefect, finite-size charge corrections, 85 runs: 2 to 4 s each on 4 vCPUs, summing to 3.2 min.", "Its runs, timed or not, include those on the perfect crystal, and any on an element, but not those behind its hull of competing phases."]}}